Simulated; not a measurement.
{"formula": "HgTe", "space_group": "F-43m", "property": "relaxed structure and ground state", "method": {"name": "r²SCANh", "program": "dft", "in_general": "The crystal is relaxed with density functional theory in a plane-wave PAW code, using r²SCANh, a hybrid of r²SCAN with a tenth of exact exchange, with spin. DFT starts from a learned potential's guess (PET-MAD or PET-OMat) where that lies near the starting structure, and from the starting structure too where the guess goes far. A few collinear magnetic orders are tried wherever a moment survives, and the relaxation keeps the starting symmetry unless such an order lowers it. All this is at 0 K, for perfectly ordered crystals, without zero-point energy, spin–orbit coupling, a Hubbard U or long-range dispersion forces. Here r²SCAN relaxes each crystal first and searches its magnetic orders. r²SCANh then relaxes it again on a coarser k-mesh, and its energy is corrected to the usual mesh by the change that r²SCAN shows between the two. That leaves an error of about 2 meV per atom in an insulator, and up to 20 in a metal. Where both functionals give a crystal no moments and a gap of over 0.15 eV, and r²SCAN shows that the coarser mesh displaces its structure, that is corrected in the same way."}, "notes": ["r²SCANh began from r²SCAN's result, and ran on a coarser k-mesh. Its energy is corrected to the usual mesh by the change that r²SCAN shows between the two, which in a metal leaves it uncertain by 5 to 20 meV per atom."], "caution": "Some of these results are doubtful; see the notes after them.", "values": {"volume_Å3_per_atom": 35.14, "density_g_per_cm3": 7.75, "formation_energy_eV_per_atom": -0.241, "magnetic_order": "none"}, "structure": {"cell": {"a": 6.551}, "sites": [["Hg", "4a", 0, 0, 0], ["Te", "4c", 0.25, 0.25, 0.25]], "relaxed_in": "r²SCANh", "starting_structure": "a measured one from the Crystallography Open Database", "before_relaxation": {"space_group": "F-43m", "cell": {"a": 6.46}, "sites": [["Hg", "4a", 0, 0, 0], ["Te", "4c", 0.25, 0.25, 0.25]]}}, "measured": ["Measured at an unlisted temperature: a = 6.460 Å (Delves and Lewis, Journal of Physics and Chemistry of Solids 24, 549, 1963; COD 1537778). The relaxed volume is 4.3% larger."], "notes_on_the_results": {"notes": ["Relaxed HgTe: space group F-43m, 2 atoms in the primitive cell, 35.14 Å³ per atom, 7.75 g/cm³", "Neighbours: Hg has 4 Te at 2.84 Å [HgTe₄ tetrahedron]. Te has 4 Hg at 2.84 Å.", "Formation energy: −0.241 eV per atom, from bcc Hg (space group Im-3m; r²SCANh puts this form 12 meV per atom lower than α-Hg) and trigonal Te (space group P3_121).", "Magnetism: no moments. No lower state with moments came from a search in r²SCAN.", "r²SCAN had relaxed the crystal to 35.49 Å³ per atom.", "Band gap (r²SCANh): not settled. The run ends with no gap, but an unscreened hybrid keeps a slight overlap of bands that its start had, so a gap of a few tenths of an eV isn't ruled out."]}, "run_times": {"this_calculation": ["r²SCAN single point, 6 runs (2 atoms): from 2 s (9×9×9 k-mesh) to 22 s (9×9×9 k-mesh, spin-polarised, light settings) on 4 vCPUs (Intel Xeon), summing to 65 s.", "r²SCAN relaxation, 2 runs (2 atoms): 16 s (11×11×11 k-mesh, 4 steps) and 30 s (14×14×14 k-mesh, 2 steps) on 4 vCPUs (Intel Xeon).", "r²SCANh relaxation (2 atoms, 9×9×9 k-mesh, 4 steps): 1.9 min on 16 vCPUs (Intel Xeon).", "Together these used 38 vCPU-minutes."]}}